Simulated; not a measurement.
{"formula": "Ag2CuP2O7", "space_group": "C2/c", "property": "lattice thermal conductivity", "of": {"temperature_K": 300}, "method": {"name": "the phonons' Boltzmann equation with three-phonon, four-phonon and isotope scattering but none by spins, and wave-like tunnelling between branches, on forces from r²SCAN", "program": "The DFT code, phono3py 4.13 and FourPhonon 1.3, with our own scripts for the force constants", "known_error": "In our tests near 300 K, some in PBEsol, crystals that were too anharmonic for this method or had imaginary modes came out at 0.3 to 4 times the measured value."}, "notes": ["The crystal is taken as perfectly ordered, and any mixing of its elements on one kind of site, as in a solid solution, would usually lower the conductivity, and greatly if their masses differ widely.", "The forces are those of the antiferromagnetic state that was calculated, at 0 K. Heat that the spins carry is left out, and so is their scattering of phonons. That scattering would lower the lattice's part, above all where the spins are disordered. In our test at 300 K, MnF₂, MnO and MnTe, and NiO and Fe₂O₃ with a U, came out at 0.7 to 1.4 times their measured conductivities, but Cr₂O₃ at 3.4 times.", "An element's sites are numbered in the order in which the structure lists them.", "Wavevectors q are in the reciprocal axes of the conventional cell.", "The remaining notes are on the crystal's structure and ground state.", "r²SCAN can choose the wrong magnetic order, or give one to a crystal that really has none."], "caution": "Some of these results are doubtful; see the notes after them.", "values": {"conductivity_W_per_m_K": null}, "structure": {"cell": {"a": 16.031, "b": 5.438, "c": 8.487, "beta": 119.45}, "sites": [["Ag", "8f", 0.2355, 0.1574, 0.2857], ["Cu", "4a", 0, 0, 0], ["P", "8f", 0.1007, 0.3428, 0.8455], ["O", "4e", 0, 0.5091, 0.25], ["O", "8f", 0.1005, 0.1898, -0.0027], ["O", "8f", 0.1014, 0.1821, 0.6976], ["O", "8f", 0.1802, 0.4711, 0.4181]], "relaxed_in": "r²SCAN", "starting_structure": "a calculated one from the Materials Project"}, "ground_state": {"method": "r²SCAN", "program": "dft", "energy_above_hull_meV_per_atom": 0, "magnetic_order": "antiferromagnetic"}, "notes_on_the_results": {"notes": ["The conductivity isn't settled, since the calculation gives its phonons a mean width of 17.6% of their frequencies, counting none as over 100%, which is too wide for the method, whose limit is 8%. That width may be the method's error, since the crystal has stiff bonds, with phonons up to 1175 cm⁻¹, and where such bonds swing, as in a molecular ion, this method can overstate four-phonon scattering. Without four-phonon scattering, whose calculated rates are unsure once they are so high, the mean width would be 6.8%. The fitted force constants give no imaginary phonon.", "The solution itself came to 0.69 W/(m K), as a mean over directions. That and the figures below may be far off, and count as no values. In our tests, crystals that were too anharmonic mostly came out at 0.4 to 0.9 times their measured conductivities, but CuI at 4 times. The force constants were fitted to the forces in 70 randomly displaced supercells, with Born charges found by perturbation theory with PBEsol+U, on the crystal as relaxed in that, with a U of 7 eV on Cu.", "By direction, the solution came to 0.58 W/(m K) along a, 0.57 along b and 0.83 along c, and its principal values are 0.57, 0.58 and 0.90. The lowest lies along b.", "The heat capacity is 2.17 MJ/(m³ K). In displacements as large as classical thermal motion's, the cubic forces are 14% of the harmonic ones. The strongest bonds set that figure, which says little of a loosely held atom. Over all the modes, most of which carry little heat, the phonons' widths are on average 17.6% of their frequencies, and would be 6.8% without four-phonon scattering. Four-phonon collisions make 42% of the scattering of those that carry the heat.", "Half of the heat is carried by phonons below 89 cm⁻¹, and nine tenths below 408, in a spectrum that reaches 1175 and whose widest gap runs from 624 to 746. Half is carried by free paths of over 0.52 nm, in modes that hold 6.1% of the heat capacity. Half is carried by phonons that are faster than 1.4 km/s, and half by those that live longer than 0.40 ps. These medians follow whichever modes still carry the heat, so more scattering can raise them.", "By frequency, in steps of 100 cm⁻¹ from zero, the shares of the heat are 54, 18, 7, 11, 2 and 5%, with 4% above 600. By branch, counted from the lowest at each wavevector, the first 6 carry 17, 11, 5, 3, 4 and 2%, and the other 66 together 57%.", "These are the 8 modes with the largest shares of the heat on this mesh of 270 wavevectors, each with its number of equivalent wavevectors, its frequency, speed and lifetime, and their joint share: branch 1 at q = (1/3, 0, −1/5), ×2, 15 cm⁻¹, 3.0 km/s, 4.3 ps, 3.9%; branch 1 at q = (0, 1/9, 0), ×2, 12 cm⁻¹, 1.7 km/s, 9.1 ps, 2.1%; branch 5 at q = (0, 0, 1/5), ×2, 44 cm⁻¹, 4.2 km/s, 1.2 ps, 2.1%; branch 1 at q = (1/3, 1/9, −1/5), ×4, 14 cm⁻¹, 1.6 km/s, 5.0 ps, 2.0%; branch 1 at q = (1/3, 0, 0), ×2, 15 cm⁻¹, 2.0 km/s, 4.3 ps, 1.6%; branch 3 at q = (0, 1/9, 0), ×2, 23 cm⁻¹, 3.2 km/s, 1.9 ps, 1.6%; branch 1 at q = (0, 1/9, 1/5), ×4, 16 cm⁻¹, 2.0 km/s, 2.2 ps, 1.5%; branch 2 at q = (0, 1/9, 0), ×2, 16 cm⁻¹, 2.3 km/s, 3.4 ps, 1.5%. The modes nearest Γ also stand for the longer waves that the mesh misses, so their shares, and those of the lowest frequencies, depend on the mesh. The four-phonon rates are sampled at random, so the lifetime and share of a mode that is scattered mostly that way can be far off.", "It would be 31% higher without four-phonon scattering, the same with one isotope of each element, and the same by relaxation times, which treat every collision as resisting the flow. Tunnelling between modes gives 73% of it, or 0.50 W/(m K), which is left out of the shares of the heat above. Our own correction for the longest sound waves, which phono3py's mesh samples poorly, gives 2% of the conductivity. In grains of 100 nm, whose walls scatter every phonon, it is 0.68 W/(m K), or 99% as much. That includes 0.50 W/(m K) of tunnelling, which was calculated again with the walls' scattering added to the modes' widths. Of the heat in those grains, tunnelling aside, half is carried below 93 cm⁻¹ and nine tenths below 408, and the lowest three branches carry 32%. With tunnelling, the conductivity within such a grain is 0.58 W/(m K) along a, 0.56 along b and 0.83 along c. Tunnelling isn't calculated again for the mean values without four-phonon scattering and with one isotope of each element, but is held at 0.50 W/(m K).", "By the fitted force constants, the lowest optical mode at Γ is 25 cm⁻¹, with 56% of its kinetic energy on Ag, 28% on O (15% on O3) and 11% on Cu; and the lowest mode of the waves that double the cell, at q = (0, 0, 1/2), is 13 cm⁻¹, with 75% of its kinetic energy on Ag and 13% on O. Under 40 cm⁻¹ the fit can be off by tens of cm⁻¹, and can hide a weak instability. A mode can be low because its atoms are heavy, so these shares needn't show which atom is held most loosely.", "At 300 K its phonons are strongly damped. Heat then also shifts their frequencies, which is left out, and can change the value by a third or more. The widths and the four-phonon share may be too high, and the conductivity too low, since the crystal has stiff bonds, with phonons up to 1175 cm⁻¹, and where such bonds swing, as in a molecular ion, this method can overstate four-phonon scattering.", "In its harmonic spectrum, by frozen waves, a mode at Γ or on the zone's boundary is too soft, beside the calculation's noise, to be sure of its frequency or that it's real.", "The remaining notes are on the crystal's structure and ground state.", "Without a U, the gap in r²SCAN of a compound with moments on an open d shell can be several times too narrow."]}, "run_times": {"this_property": ["Drawing of randomly displaced supercells: 2 s on 4 vCPUs (AMD EPYC).", "r²SCAN single point, 74 runs (spin-polarised): from 20 s (96 atoms, 3 k-points) to 1.8 min (120 atoms, 2×2×2 k-mesh) on 16 vCPUs (AMD EPYC), summing to 55 min.", "PBEsol+U single point, 4 runs (24 atoms, spin-polarised): from 11 s (36 k-points) to 46 s (192 k-points) on 16 vCPUs, summing to 1.7 min.", "PBEsol+U single point, 2 runs (24 atoms, 24 k-points, spin-polarised, light settings): 15 to 16 s each on 4 vCPUs (AMD EPYC).", "PBEsol+U search for the lowest filling of the orbitals, 2 runs (24 atoms, 10 k-points, spin-polarised, light settings): 18 to 21 s each on 4 vCPUs (AMD EPYC).", "PBEsol+U relaxation, 2 runs (24 atoms, spin-polarised): 17 s (72 k-points, 2 steps) and 36 s (36 k-points, 11 steps) on 16 vCPUs (AMD EPYC).", "PBEsol+U single point with band energies, 3 runs (24 atoms, 120 k-points, spin-polarised): from 27 s (bands at 30 k-points) to 64 s (bands at 199 k-points) on 16 vCPUs (AMD EPYC), summing to 2.1 min.", "PBEsol+U DFPT permittivity and Born charges with their ground state (24 atoms, 72 k-points, further k-points of its own for the field's response, spin-polarised): 2.7 min on 16 vCPUs (AMD EPYC).", "phono3py and FourPhonon, phonon Boltzmann transport with three-phonon scattering and randomly sampled four-phonon processes, after a fit of force constants to given forces (24 atoms, 270 three-phonon q-points): 6.0 min on 16 vCPUs (Intel Xeon).", "Together these used 18 vCPU-hours."]}}